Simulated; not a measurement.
{"formula": "C11H8N3NiS4", "space_group": "P-1", "property": "Bader charges", "method": {"name": "r²SCAN+rVV10, with Bader's analysis of the density", "program": "our DFT code", "known_error": "In our tests on over 100 crystals, our DFT code's and VASP's mean charges of an element differed by 0.01 e in the median, and by about 0.3 e at most, in perchlorates, where our DFT code's match a calculation with all the electrons."}, "notes": ["Sites are numbered by element in the order of the structure's list, and are given only where an element's atoms differ by 0.05 e or more.", "A Bader charge is not an oxidation state: in a salt it's usually smaller, and in an alloy it also counts how the atoms share the space.", "Our own script averages the atoms' charges, and gives any maximum of the density on a bond between two like atoms of a non-metal or metalloid to those atoms.", "The remaining notes are on the crystal's structure and ground state.", "Without a U, the gap in r²SCAN+rVV10 of a compound with moments on an open d shell can be several times too narrow.", "r²SCAN+rVV10 can choose the wrong magnetic order, or give one to a crystal that really has none."], "caution": "The crystal's structure or ground state is in some doubt; see the notes after the results.", "structure": {"cell": {"a": 8.36, "b": 9.006, "c": 9.734, "alpha": 82.96, "beta": 77.79, "gamma": 82.31}, "sites": [["Ni", "1a", 0, 0, 0], ["Ni", "1g", 0, 0.5, 0.5], ["C", "2i", 0.0312, 0.092, 0.6842], ["C", "2i", 0.1372, 0.9627, 0.6887], ["C", "2i", 0.227, 0.9007, 0.5657], ["C", "2i", 0.248, 0.3225, 0.9635], ["C", "2i", 0.2653, 0.2681, 0.3622], ["C", "2i", 0.2846, 0.4703, 0.9423], ["C", "2i", 0.3294, 0.3034, 0.4709], ["C", "2i", 0.3475, 0.1593, 0.272], ["C", "2i", 0.3559, 0.2143, 0.8925], ["C", "2i", 0.4272, 0.5079, 0.8487], ["C", "2i", 0.4691, 0.6034, 0.2207], ["N", "2i", 0.3008, 0.8462, 0.4658], ["N", "2i", 0.4143, 0.0705, 0.1962], ["N", "2i", 0.4925, 0.2543, 0.8041], ["H", "2i", 0.0128, 0.1554, 0.5854], ["H", "2i", 0.1381, 0.2892, 0.0352], ["H", "2i", 0.2024, 0.5565, 0.9984], ["H", "2i", 0.3394, 0.0961, 0.9039], ["H", "2i", 0.3562, 0.5852, 0.2959], ["H", "2i", 0.4477, 0.2503, 0.4915], ["H", "2i", 0.4566, 0.6229, 0.8294], ["H", "2i", 0.4298, 0.8279, 0.248], ["S", "2i", 0.0761, 0.3584, 0.3331], ["S", "2i", 0.0782, 0.8425, 0.1636], ["S", "2i", 0.1607, 0.8669, 0.8509], ["S", "2i", 0.2237, 0.4344, 0.5769]], "relaxed_in": "r²SCAN+rVV10", "starting_structure": "a measured one from the Crystallography Open Database"}, "values": {"mean_charges_e": {"Ni": 0.58, "C": 0.21, "N": -1.32, "H": 0.18, "S": -0.08}, "charges_of_unlike_sites_e": {"C1": -0.22, "C2": -0.05, "C3": 0.92, "C4": 0.03, "C5": -0.07, "C6": -0.01, "C7": -0.26, "C8": 0.92, "C9": 0.5, "C10": 0.03, "C11": 0.48, "N1": -1.31, "N2": -1.3, "N3": -1.35, "H1": 0.12, "H2": 0.12, "H3": 0.1, "H4": 0.17, "H5": 0.15, "H6": 0.14, "H7": 0.1, "H8": 0.53, "S1": -0.12, "S2": -0.05, "S3": -0.13, "S4": -0.02}, "mean_basin_volumes_Å3": {"Ni": 14.1, "C": 11.0, "N": 19.0, "H": 5.6, "S": 27.7}}, "ground_state": {"method": "r²SCAN+rVV10", "program": "our DFT code", "energy_above_hull_meV_per_atom": 280, "magnetic_order": "ferromagnetic", "kind_of_order_is_decided_in_this_method": false}, "notes_on_the_results": {"notes": ["The remaining notes are on the crystal's structure and ground state.", "Its volume ends 7% smaller than in the measured structure from which it began. The calculation leaves out thermal and zero-point expansion.", "The magnetic order is undecided, since the lowest states are too close to rank with confidence.", "The gap depends on the order: in r²SCAN+rVV10 and on the same k-points, another state, with opposed spins and no net moment, has a gap that is 0.08 eV wider."]}, "run_times": {"this_property": ["Our DFT code, r²SCAN+rVV10 single point with Bader charges (54 atoms, 64 k-points, spin-polarised): 2.0 min on 16 vCPUs (AMD EPYC)."]}}